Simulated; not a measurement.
{"formula": "Ca2MgFeSi4O12", "space_group": "C2", "property": "orbital make-up of the electronic states", "method": {"name": "r²SCAN+U (U = 2.5 eV on Fe), with Löwdin's projections of the states", "program": "our DFT code", "known_error": "In our tests on eleven compounds of Cr to Ni, VASP's U, which acts on other orbitals than our DFT code's, gave the d states 1 to 9 points more of the valence edge, in one made the lowest empty state another band's, and moved the d states' centre up by up to 0.4 eV and the anion's p down by up to 0.6 in the five where those were compared, while another choice of orbitals often changes a share by 10 to 60% of itself."}, "notes": ["Our DFT code projects the states on free atoms' orbitals, made orthogonal by Löwdin's method, and our own script averages over energy, so counts and shares are approximate.", "A shell's centre is the mean energy of the middle 80% of its filled states, over all its element's atoms, and its marks are the means around their 10% and 90% points. Its count includes its share of the bonds, so a formally empty shell has one too.", "What a shell has below the lowest energy that is counted, as in the 2s bands of N, O and F, is left out, so its count can be short.", "Energies are from the valence-band top, and states are counted down to −12 eV. A shell may have gaps between its marks, so its centre is a mean and needn't be a level. Weight in a distant band can pull a mark far out, and the centre too.", "The U lowers the filled states of the shell that it acts on and raises the empty ones, so these figures depend on its size.", "The shares of the highest filled and the lowest empty state are means over any states that are degenerate with them. Those within 0.3 eV can differ, since a flatter band nearby can outweigh that state.", "The rest of the states lies in shells that aren't named, such as most elements' outer s, or in no orbital, as between the atoms. At the lowest empty state it is so large that the named shells are a poor description. Most metals' empty p shells aren't projected on, so their neighbours' counts and shares take in part of that weight.", "The empty d shell of Ca is projected on for the shares, and not for the counts.", "The d shell of Ca is wide enough to take in part of the neighbours' states, so its weight in the filled states can be too high.", "The remaining notes are on the crystal's structure and ground state.", "In our tests on oxides, the gap in r²SCAN with a U missed measured ones by 0.5 eV on average, and was about as often too wide as too narrow.", "r²SCAN+U can choose the wrong magnetic order, or give one to a crystal that really has none."], "caution": "The crystal's structure or ground state is in some doubt; see the notes after the results.", "values": {"filled_shells": {"Fe 3d": {"electrons_per_atom": 6.2, "centre_eV": -3.26, "lower_mark_eV": -6.3, "upper_mark_eV": -0.3}, "Si 3p": {"electrons_per_atom": 0.9, "centre_eV": -6.72, "lower_mark_eV": -9.3, "upper_mark_eV": -3.9}, "O 2p": {"electrons_per_atom": 5.2, "centre_eV": -4.93, "lower_mark_eV": -8.1, "upper_mark_eV": -2.9}}, "shares_within_0.3_eV_of_the_valence_band_top_percent": {"Fe 3d": 91, "O 2p": 7, "the rest": 1}, "shares_within_0.3_eV_of_the_conduction_band_bottom_percent": {"Fe 3d": 89, "O 2p": 3, "Ca 3d": 3, "Si 3p": 1, "the rest": 4}, "shares_of_the_highest_filled_state_percent": {"Fe 3d": 92, "O 2p": 6, "the rest": 1}, "shares_of_the_lowest_empty_state_percent": {"Ca 3d": 4, "O 2p": 1, "Fe 3d": 1, "the rest": 94}}, "structure": {"cell": {"a": 9.8, "b": 8.974, "c": 5.265, "beta": 105.48}, "sites": [["Ca", "2a", 0, 0, 0], ["Ca", "2b", 0, 0.6004, 0.5], ["Mg", "2a", 0, 0.39, 0], ["Fe", "2b", 0, 0.2064, 0.5], ["Si", "4c", 0.2119, 0.7047, 0.0156], ["Si", "4c", 0.2136, 0.8905, 0.5183], ["O", "4c", 0.1165, 0.3897, 0.3915], ["O", "4c", 0.1186, 0.211, 0.9053], ["O", "4c", 0.1363, 0.5493, 0.9274], ["O", "4c", 0.1382, 0.0457, 0.4274], ["O", "4c", 0.1482, 0.816, 0.7516], ["O", "4c", 0.1511, 0.7797, 0.2543]], "relaxed_in": "r²SCAN+U (U = 2.5 eV on Fe)", "starting_structure": "a calculated one from the Materials Project"}, "ground_state": {"method": "r²SCAN+U", "program": "our DFT code", "energy_above_hull_meV_per_atom": 1, "magnetic_order": "antiferromagnetic"}, "notes_on_the_results": {"notes": ["The remaining notes are on the crystal's structure and ground state.", "The electrons with a U may settle in several states, and this is the lowest that a search found in this cell."]}, "run_times": {"this_property": ["Our DFT code, r²SCAN+U single point with density of states, 2 runs (40 atoms, 45 k-points, 462-point k-mesh for the density of states, spin-polarised): 4.9 to 5.5 min each on 16 vCPUs (AMD EPYC).", "Of these, the runs added for the analysis of the shells (methods run: r²SCAN+U) used 88 vCPU-minutes.", "Of these, the runs added for the analysis of the band edges (methods run: r²SCAN+U) used 78 vCPU-minutes.", "A calculation may also rest on runs that weren't added for it."]}}